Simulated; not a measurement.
{"formula": "V12MnGe3", "space_group": "Pmmm", "property": "electric field gradients and quadrupole couplings", "method": {"name": "r²SCAN", "program": "dft", "known_error": "In our tests on 74 crystals, none a known magnet or with a U, 83 quadrupole couplings lay typically 10% from the measured ones, but small ones can be far off, and in four salts with nearly degenerate d orbitals Fe's Mössbauer splittings were mostly 1.6 to 3 times too large."}, "notes": ["The gradients are for atoms at rest. Vzz is the tensor's principal value of largest size. A coupling is the size of eQVzz/h, for the isotope's tabulated quadrupole moment Q (Stone, IAEA, INDC(NDS)-0833, 2021). A site's number counts its element's sites in the structure's order.", "The gradients are those of the magnetic state, whose order, uneven filling of the orbitals or slight distortion can give a site a gradient or an asymmetry that the structure's symmetry forbids. Where it makes a site's atoms differ, the largest is given. An NQR line leaves out the hyperfine field of that order, which would split it.", "The remaining notes are on the crystal's structure and ground state.", "r²SCAN can give a metal moments that are too large, or that the real one lacks, and can choose the wrong order."], "caution": "Some of these results are doubtful; see the notes after them.", "values": {"sites": {"V1": {"Vzz_1e21_V_per_m2": -2.95, "asymmetry": 0.08, "Vzz_axis": "along a", "isotope": "51V", "quadrupole_coupling_size_MHz": 3.72, "highest_NQR_line_MHz": 0.796}, "V2": {"Vzz_1e21_V_per_m2": 2.1, "asymmetry": 0.32, "Vzz_axis": "along b (towards a neighbouring V)", "isotope": "51V", "quadrupole_coupling_size_MHz": 2.64, "highest_NQR_line_MHz": 0.561}, "V3": {"Vzz_1e21_V_per_m2": -4.57, "asymmetry": 0.9, "Vzz_axis": "along b", "isotope": "51V", "quadrupole_coupling_size_MHz": 5.75, "highest_NQR_line_MHz": 1.13}, "V4": {"Vzz_1e21_V_per_m2": 0.49, "asymmetry": 0.19, "Vzz_axis": "along a", "isotope": "51V", "quadrupole_coupling_size_MHz": 0.62, "highest_NQR_line_MHz": 0.132}, "V5": {"Vzz_1e21_V_per_m2": 2.17, "asymmetry": 0.96, "Vzz_axis": "towards a neighbouring V", "isotope": "51V", "quadrupole_coupling_size_MHz": 2.72, "highest_NQR_line_MHz": 0.526}, "Mn": {"Vzz_1e21_V_per_m2": 0.51, "asymmetry": 0.29, "isotope": "55Mn", "quadrupole_coupling_size_MHz": 4.03, "highest_NQR_line_MHz": 1.19}, "Ge1": {"Vzz_1e21_V_per_m2": 0.8, "asymmetry": 0.51, "isotope": "73Ge", "quadrupole_coupling_size_MHz": 3.78, "highest_NQR_line_MHz": 0.617}, "Ge2": {"Vzz_1e21_V_per_m2": 0.26, "asymmetry": 0.96, "isotope": "73Ge", "quadrupole_coupling_size_MHz": 1.23, "highest_NQR_line_MHz": 0.19}}}, "structure": {"cell": {"a": 4.724, "b": 4.716, "c": 9.444}, "sites": [["V", "2m", 0, 0.2552, 0], ["V", "2n", 0, 0.2483, 0.5], ["V", "2s", 0.5, 0, 0.1183], ["V", "2s", 0.5, 0, 0.3709], ["V", "4x", 0.2567, 0.5, 0.246], ["Mn", "1f", 0.5, 0.5, 0], ["Ge", "1h", 0.5, 0.5, 0.5], ["Ge", "2q", 0, 0, 0.2506]], "relaxed_in": "r²SCAN", "starting_structure": "a calculated one from the Alexandria database"}, "ground_state": {"method": "r²SCAN", "program": "dft", "energy_above_hull_meV_per_atom": 10, "magnetic_order": "ferrimagnetic"}, "notes_on_the_results": {"notes": ["By Löwdin's projections, V1's d orbitals hold 4.03 electrons, and dxy + dx²−y² − (dxz + dyz)/2 − dz² is +0.09, with z along the axis of Vzz; V3's d orbitals hold 4.07 electrons, and dxy + dx²−y² − (dxz + dyz)/2 − dz² is +0.09, with z along the axis of Vzz; V5's d orbitals hold 4.05 electrons, and dxy + dx²−y² − (dxz + dyz)/2 − dz² is −0.18, with z along the axis of Vzz. These counts move charge from anions to cations, so they compare only between sites with like neighbours, and to about 0.03 electron. A positive imbalance makes Vzz more positive, but uneven p orbitals, which aren't counted, often outweigh it.", "At Mn, Ge1 and Ge2, a coarser mesh of k-points may change the gradient by up to a quarter, or by 0.04 × 10²¹ V/m² where it is small.", "Where the asymmetry is near 1, Vzz's sign and axis say little."]}, "run_times": {"this_property": ["r²SCAN single point with electric field gradients, 2 runs (16 atoms, spin-polarised): 70 s (448 k-points) and 2.2 min (900 k-points) on 16 vCPUs (AMD EPYC).", "r²SCAN single point (16 atoms, 448 k-points, spin-polarised): 77 s on 16 vCPUs (AMD EPYC).", "Together these used 74 vCPU-minutes."]}}